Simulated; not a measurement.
{"formula": "LaFe12O19", "space_group": "P6_3/mmc", "property": "magnetic ordering temperature, exchange couplings and magnons", "method": {"name": "r²SCAN linear response, with a classical Monte Carlo", "program": "The DFT code and UppASD 6.0.2", "known_error": "On insulators it came within a fifth of the measured ordering temperature for 10 of 16 in our first test, but within a quarter for only 3 of 11 in a second, where it gave 0.5 to 5 times the measured one."}, "notes": ["The spins are turned slightly, with all the electrons free to relax, and the energy is mapped on E = −Σ J e·e over pairs of unit vectors, so a positive J favours parallel spins.", "The response is on a k-mesh of 98 points, with 652 empty bands and a smearing of 0.1 eV.", "The response leaves out the U with which the crystal was relaxed.", "The Curie–Weiss temperature is much rougher than an ordering temperature, and can have the wrong sign where couplings compete.", "An element's sites are numbered as they come in the structure.", "The remaining notes are on the crystal's structure and ground state.", "In our tests on oxides, the gap in r²SCAN with a U missed measured ones by 0.5 eV on average, and was about as often too wide as too narrow.", "r²SCAN+U can choose the wrong magnetic order, or give one to a crystal that really has none."], "values": {"curie_temperature_K": null}, "structure": {"cell": {"a": 5.913, "c": 22.806}, "sites": [["La", "2c", "1/3", "2/3", 0.25], ["Fe", "2a", 0, 0, 0], ["Fe", "2b", 0, 0, 0.25], ["Fe", "4f", "1/3", "2/3", 0.5279], ["Fe", "4f", "1/3", "2/3", 0.6897], ["Fe", "12k", 0.1676, 0.3352, 0.1087], ["O", "4e", 0, 0, 0.1539], ["O", "4f", "1/3", "2/3", 0.0563], ["O", "6h", 0.8182, 0.6364, 0.25], ["O", "12k", 0.1611, 0.3222, 0.5561], ["O", "12k", 0.4899, 0.9798, 0.1558]], "relaxed_in": "r²SCAN+U (U = 2.5 eV on Fe)", "starting_structure": "a calculated one from the Materials Project"}, "ground_state": {"method": "r²SCAN+U", "program": "dft", "energy_above_hull_meV_per_atom": 24, "magnetic_order": "ferrimagnetic"}, "notes_on_the_results": {"notes": ["Since this calculation closes the gap, none of the figures below is given as a value.", "In this calculation it is a metal, although the ground state has a gap, so what follows are a metal's couplings and may be far from the insulator's. Its spins are Fe1 4.07, Fe2 4.21, Fe3 4.07, Fe4 4.09 and Fe5 4.34 μB, as the DFT code shares out the whole cell's spin among its atoms, which gives them much of what they induce around them. The moments on O1 (0.41 μB), O2 (0.10 μB) and O5 (0.15 μB) count as induced, and not as spins. Its k-mesh is coarser than usual, since the response on the usual one is too large for what a run is given here, so the couplings are less well converged.", "The chief couplings in meV, each with the first atom's number of such neighbours and how their spins lie: Fe4–Fe4 +6.1 (1 at 2.75 Å, parallel); Fe5–Fe5 −4.4 (2 at 2.94 Å, parallel), −1.4 (2 at 2.97 Å, parallel); Fe1–Fe5 +10.8 (6 at 3.01 Å, parallel); Fe1–Fe3 −30.0 (6 at 3.47 Å, opposed); Fe3–Fe5 −34.9 (6 at 3.48 Å, opposed), −35.8 (3 at 3.55 Å, opposed); Fe4–Fe5 −40.8 (6 at 3.49 Å, opposed); Fe2–Fe5 −16.6 (6 at 3.65 Å, parallel); Fe2–Fe4 −52.1 (6 at 3.68 Å, opposed). They are chosen by strength, number and nearness, and the strongest left out is Fe2–Fe2 −3.5 (6 at 5.91 Å, parallel).", "All of one atom's couplings add up to: Fe1 +237, Fe2 +207, Fe3 +395, Fe4 +398, Fe5 +168 meV. In such a sum each counts as positive where it favours this order. The model fades them out between 7 and 14 Å, and each sum is of the faded ones, though the chief couplings are given whole. In the model, parallel spins lie 271 meV per spin above this order, with the structure held.", "In the model this order is stable against every small turn, so no spiral, canting or other order lies lower.", "In a classical Monte Carlo (UppASD) it orders at 759 K, against 1060 K in mean field. The Curie–Weiss temperature is −1100 K. In a ferrimagnet the Curie–Weiss temperature describes only the susceptibility far above the transition, and says little about the transition itself.", "Magnons, by UppASD's linear spin-wave theory without anisotropy: their band is 203 meV wide, and the stiffness D of ħω = Dq² is 580 meV Å², the geometric mean of three principal values that run from 410 to 690. That is an exchange stiffness A of 13 pJ/m. The higher magnons would be broadened by the electrons' spin flips."]}, "run_times": {"this_property": ["r²SCAN single point (64 atoms, 50 k-points, spin-polarised, light settings): 96 s on 16 vCPUs (AMD EPYC).", "r²SCAN single point with exchange couplings, out of memory (64 atoms, 243 k-points, spin-polarised): 26 s on 16 vCPUs (AMD EPYC).", "r²SCAN single point with exchange couplings (64 atoms, 98 k-points, spin-polarised): 4.1 h on 32 vCPUs (Intel Xeon).", "UppASD, classical Heisenberg Monte Carlo temperature scan with the model's ground state and spin waves (24 spins and 4,822 couplings per cell, supercells of some thousands of spins): 81 s on 16 vCPUs (AMD EPYC).", "Together these used 133 vCPU-hours."]}}